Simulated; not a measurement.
{"formula": "Er7FeI12", "space_group": "R-3", "property": "band gap and magnetic moments under pressure", "method": {"name": "r²SCAN+rVV10, from cells of slightly less and more volume with the shape and atoms relaxed, at 0 K", "program": "our DFT code", "known_error": "In our tests of r²SCAN on nine mostly stiff crystals without moments, the gap's dE/d ln V was on average 1.0 eV from the measured one and its dE/dP 7 meV per GPa, though a soft crystal's error per GPa can be many times that, and those tests say nothing of a magnet's slopes; none of those tests used our PAW files with 4f in the core."}, "notes": ["With 4f held in the core, the band edges are those of the other electrons, and the real crystal may have a 4f level between them.", "Spin–orbit coupling is left out. With I it can narrow the gap or close it, and change its slope.", "The remaining notes are on the crystal's structure and ground state.", "Er is calculated as trivalent, with its 4f electrons held in the core, so their moment and levels are left out. Its PAW file is pslibrary's, regenerated with an added f projector that was set by agreement with VASP.", "Without a U, the gap in r²SCAN+rVV10 of a compound with moments on an open d shell can be several times too narrow.", "r²SCAN+rVV10 can choose the wrong magnetic order, or give one to a crystal that really has none."], "caution": "Some of these results are doubtful; see the notes after them.", "structure": {"cell": {"a": 15.222, "c": 10.556}, "sites": [["Er", "3a", 0, 0, 0], ["Er", "18f", 0.0431, 0.1555, 0.3653], ["Fe", "3b", 0, 0, 0.5], ["I", "18f", 0.0166, 0.5868, 0.1607], ["I", "18f", 0.0507, 0.1805, 0.8378]], "relaxed_in": "r²SCAN+rVV10", "starting_structure": "a calculated one from the Materials Project"}, "values": {"gap_slope_with_pressure_meV_per_GPa": -15.2, "gap_slope_with_log_volume_eV": 0.35, "least_direct_gap_slope_with_log_volume_eV": 0.49, "log_moment_slope_with_log_volume": 0.61, "hydrostatic_bulk_modulus_GPa": 23.0}, "ground_state": {"method": "r²SCAN+rVV10", "program": "our DFT code", "energy_above_hull_meV_per_atom": 0, "band_gap_eV": 0.17, "magnetic_order_without_4f_moments": "ferrimagnetic", "kind_of_order_is_decided_in_this_method": false}, "notes_on_the_results": {"notes": ["With 1% less and more volume (steps of 0.01 in ln V), and the shape and atoms relaxed, in the same magnetic order, the pressure changes by +0.24 and −0.22 GPa, which is a bulk modulus of 23.0 GPa. Each 1% of volume changes a by 0.33% and c by 0.34%.", "The r²SCAN+rVV10 gap changes by −3 meV when squeezed and by +4 meV when stretched, so dE/d ln V is 0.35 eV and dE/dP is −15.2 meV per GPa.", "The least direct gap changes by −4 meV when squeezed and by +5 meV when stretched, so its dE/d ln V is 0.49 eV and its dE/dP is −21.4 meV per GPa.", "The integral of the spin density's size, which is 0.10 μB per atom, changes by −0.63% when squeezed and by +0.59% when stretched, so d ln m/d ln V is 0.61. The net moment doesn't change.", "A slope of under 1 eV in the volume is within the method's error, so even its sign is unsure.", "The remaining notes are on the crystal's structure and ground state.", "The magnetic order is undecided, since the lowest states are too close to rank with confidence.", "The gap depends on the order: in r²SCAN+rVV10 and on the same k-points, another state, with opposed spins and no net moment, has a gap that is 0.07 eV wider.", "A distortion to a lower symmetry strains the crystal by up to 0.3% and shifts atoms by up to 0.06 Å, which is averaged out in the structure that is given."]}, "run_times": {"this_property": ["Our DFT code, r²SCAN+rVV10 relaxation in a fixed cell, 11 runs (40 atoms, 32 k-points, spin-polarised): from 3.3 min (1 step) to 13 min (6 steps) on 16 vCPUs (AMD EPYC), summing to 91 min.", "Our DFT code, r²SCAN+rVV10 single point, 3 runs (20 atoms, 4×4×4 k-mesh, spin-polarised): 52 to 90 s each on 16 vCPUs (AMD EPYC), summing to 3.7 min.", "Our DFT code, r²SCAN+rVV10 single point with band energies, 3 runs (20 atoms, 4×4×4 k-mesh, bands at 129 k-points, spin-polarised): 2.3 to 3.2 min each on 16 vCPUs (AMD EPYC), summing to 8.1 min.", "Together these used 28 vCPU-hours."]}}